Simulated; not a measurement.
{"formula": "La4CuO7", "space_group": "C2/m", "property": "electronic permittivity and Born charges", "method": {"name": "HSE06 perturbation theory, with the ions held, on the structure from r²SCAN, in its magnetic order and averaged over that order's domains", "program": "dft", "known_error": "In our tests of HSE06 on 15 magnetic insulators, beside four in which it gave no value or didn't finish, the electronic permittivity was typically 6% from the measured one, and no crystal's mean error was much over 10%, except in two compounds of Eu, whose values were 20 and 51% too high."}, "notes": ["The indices and the reflectance, at normal incidence, hold well below the gap and above the vibrations, and the polarisability is by Clausius and Mossotti's relation. A single permittivity is a mean over directions, and the single index and the reflectance follow from the mean electronic permittivity. The principal indices are listed lowest first, and the birefringence is their spread.", "Tensors have x along a and y in the plane of a and b, and a Born tensor is that of the atom at its site's listed position, with a row for each direction of the field. An element's sites are numbered in the structure's order.", "The structure's stability wasn't tested in HSE06.", "The remaining notes are on the crystal's structure and ground state.", "r²SCAN can choose the wrong magnetic order, or give one to a crystal that really has none."], "caution": "Some of these results are doubtful; see the notes after them.", "structure": {"cell": {"a": 13.371, "b": 4.047, "c": 9.22, "beta": 133.11}, "sites": [["La", "4i", 0.2551, 0, 0.8481], ["La", "4i", 0.4176, 0, 0.6185], ["Cu", "2a", 0, 0, 0], ["O", "2b", 0, 0.5, 0], ["O", "4i", 0.0823, 0, 0.8941], ["O", "4i", 0.2046, 0, 0.5559], ["O", "4i", 0.3669, 0, 0.2988]], "relaxed_in": "r²SCAN", "starting_structure": "a calculated one, made by putting other elements into a structure from the Materials Project or the Crystallography Open Database and relaxing it with the learned potential PET-OMat"}, "values": {"electronic_permittivity": 4.5, "refractive_index": 2.12, "principal_refractive_indices": [2.025, 2.108, 2.226], "birefringence": 0.201, "reflectance_below_the_gap": 0.129, "electronic_polarisability_Å3_per_formula_unit": 23.4, "electronic_permittivity_tensor": [[4.41, 0, -0.1], [0, 4.96, 0], [-0.1, 0, 4.14]], "born_charges_e": [{"site": "La1", "mean": 4.1, "tensor": [[4.05, 0, 0.04], [0, 4.34, 0], [-0.09, 0, 3.91]]}, {"site": "La2", "mean": 4.09, "tensor": [[4.19, 0, 0.09], [0, 3.98, 0], [0.19, 0, 4.11]]}, {"site": "Cu", "mean": 1.74, "tensor": [[1.91, 0, -0.66], [0, 2.65, 0], [-0.55, 0, 0.65]]}, {"site": "O1", "mean": -2.39, "tensor": [[-2.34, 0, -0.26], [0, -3.01, 0], [-0.31, 0, -1.83]]}, {"site": "O2", "mean": -2.42, "tensor": [[-2.73, 0, 0.16], [0, -2.39, 0], [0.14, 0, -2.15]]}, {"site": "O3", "mean": -2.7, "tensor": [[-2.53, 0, 0.26], [0, -2.76, 0], [0.29, 0, -2.8]]}, {"site": "O4", "mean": -2.75, "tensor": [[-2.76, 0, -0.09], [0, -3.0, 0], [-0.1, 0, -2.48]]}]}, "ground_state": {"method": "r²SCAN", "program": "dft", "energy_above_hull_meV_per_atom": 0, "magnetic_order": "antiferromagnetic"}, "notes_on_the_results": {"notes": ["Where the gap without exact exchange is narrow or closed, as it is here, HSE06's electronic permittivity can be far off.", "The remaining notes are on the crystal's structure and ground state.", "Without a U, the gap in r²SCAN of a compound with moments on an open d shell can be several times too narrow."]}, "run_times": {"this_property": ["HSE06 single point (24 atoms, 36 k-points, spin-polarised): 33 min on 16 vCPUs (Intel Xeon).", "HSE06 DFPT permittivity and Born charges with their ground state (24 atoms, 36 k-points, spin-polarised): 39 min on 32 vCPUs (AMD EPYC).", "Together these used 30 vCPU-hours."]}}